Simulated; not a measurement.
{"formula": "CdBiSb", "space_group": "C2/m", "property": "Bader charges", "method": {"name": "r²SCAN+rVV10, with Bader's analysis of the density", "program": "our DFT code", "known_error": "In our tests on over 100 crystals, our DFT code's and VASP's mean charges of an element differed by 0.01 e in the median, and by about 0.3 e at most, in perchlorates, where our DFT code's match a calculation with all the electrons."}, "notes": ["A Bader charge is not an oxidation state: in a salt it's usually smaller, and in an alloy it also counts how the atoms share the space.", "Our own script averages the atoms' charges, and gives any maximum of the density on a bond between two like atoms of a non-metal or metalloid to those atoms.", "Electrons between the atoms, as in an electride, count as an atom's unless the density has a maximum there.", "The values leave out spin–orbit coupling."], "values": {"mean_charges_e": {"Cd": 0.16, "Bi": 0.11, "Sb": -0.27}, "mean_basin_volumes_Å3": {"Cd": 23.9, "Bi": 30.8, "Sb": 31.4}}, "structure": {"cell": {"a": 13.066, "b": 4.247, "c": 6.327, "beta": 101.5}, "sites": [["Cd", "4i", 0.0082, 0, 0.2561], ["Bi", "4i", 0.3386, 0, 0.2971], ["Sb", "4i", 0.3403, 0, 0.7988]], "relaxed_in": "r²SCAN+rVV10", "starting_structure": "a calculated one from the Alexandria database"}, "ground_state": {"method": "r²SCAN+rVV10", "program": "our DFT code", "energy_above_hull_meV_per_atom": 124, "magnetic_order": "none"}, "run_times": {"this_property": ["Our DFT code, r²SCAN+rVV10 single point with Bader charges (6 atoms, 576 k-points): 17 s on 16 vCPUs (Intel Xeon)."]}}